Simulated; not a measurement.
{"material": "amorphous Ba₀.₇La₀.₃O₁.₁₅ on GaN", "family": "amorphous insulators on GaN and silicon carbide", "design": {"channel": "GaN", "host": "Ba", "guest": "La", "share": 0.3, "nitrogen": 0}, "what": "one periodic stack of amorphous Ba₀.₇La₀.₃O₁.₁₅ and GaN(0001), with two interfaces", "formula": "Ba32Ga120La14H18N120O62", "method": "Quenched from the melt with the learned potential PET-MAD, and partly relaxed in r²SCAN with the channel's inner planes held. The barriers use this stack's line-up, HSE06 edges for the channel, and dielectric-dependent PBE0 edges for the vibrating glass. The channel is two mirrored halves, whose backs are capped with hydrogen and face each other across a gap.", "check_against_measurements": {"summary": "Barriers for holes were compared with 18 photoemission values from three groups, mostly of simple oxides on GaN. A change of insulator within one group's values was 0.63 eV off, against 1.03 eV for predicting no change, but among the metal oxides alone it was hardly better than predicting no change. Barriers for electrons failed the same check (1.6 eV off, no better than no change), and oxynitrides, the interface's own dipole and the other properties are unchecked.", "properties": {"barrier for holes": {"bar": "missed, with an error in a change of 0.63 eV, where 0.5 was allowed and predicting no change gives 1.03", "least_change_taken_as_resolved": "0.65 eV"}}, "failed": {"barrier for electrons": "an error in a change of 1.63 eV, against a bar of 0.50 and 1.60 for predicting no change"}}, "known_limit": "Against 12 measured cases on GaN and SiC, ten of this method's conduction edges were within about 0.8 eV, as often high as low. MgO's was about 3 eV too low, and that of an oxide of Al and Ti 1.5 eV too high. So a change in the barrier for electrons between insulators was no better than predicting none.", "caveats": ["By our own rule, a cell is partly crystallised if its cations' strongest Bragg peak is over half a perfect crystal's. Glassy ones have 0.15 to 0.4 of it, and some lie between.", "The hybrid's gaps of these glasses can miss those of real films by about 2 eV either way. Silica's is 9.9 eV against a measured 8.9 (Afanas'ev and Stesmans, 2000), and MgO's barriers on GaN are 2.3 eV for holes and 0.1 for electrons, against a measured 1.2 and 2.8 (Supardan and colleagues, 2019)."], "quench_ps": 13.8, "partly_crystallised": false, "strongest_bragg_peak_of_the_cations": 0.444, "barriers_ev": {"electrons": 1.119, "holes": -0.087}, "r2scan_gap_at_one_k_point_ev": 1.494, "largest_force_left_ev_angstrom": 0.392, "structure_from_learned_potential": {"lattice_angstrom": [[9.567, 5.524, 0.0], [-9.567, 5.524, 0.0], [0.0, 0.0, 55.144]], "sites_fractional": [["Ga", 0.9946, 0.4904, 0.5096], ["Ga", 0.1707, 0.8248, 0.5111], ["Ga", 0.9989, 0.0031, 0.512], ["Ga", 0.167, 0.3315, 0.5114], ["Ga", 0.3516, 0.6696, 0.5081], ["Ga", 0.3314, 0.1584, 0.5112], ["Ga", 0.499, 0.4988, 0.5001], ["Ga", 0.6662, 0.8329, 0.4987], ["Ga", 0.5229, 0.0106, 0.5087], ["Ga", 0.6678, 0.339, 0.5122], ["Ga", 0.8314, 0.6698, 0.5117], ["Ga", 0.8112, 0.1511, 0.5068], ["N", 0.1716, 0.6577, 0.4984], ["N", 0.341, 0.9952, 0.4993], ["N", 0.1674, 0.1653, 0.4987], ["N", 0.3303, 0.4956, 0.4959], ["N", 0.5026, 0.8392, 0.4948], ["N", 0.4979, 0.3304, 0.4979], ["N", 0.6671, 0.6656, 0.4952], ["N", 0.8354, 0.9982, 0.4957], ["N", 0.6663, 0.1816, 0.4949], ["N", 0.8338, 0.5046, 0.4986], ["N", 0.0036, 0.8354, 0.4997], ["N", 0.9923, 0.3196, 0.4986], ["Ga", 0.1663, 0.6655, 0.4625], ["Ga", 0.3338, 0.9989, 0.4629], ["Ga", 0.167, 0.1667, 0.463], ["Ga", 0.3297, 0.4988, 0.4605], ["Ga", 0.4969, 0.8342, 0.4597], ["Ga", 0.5, 0.3286, 0.4615], ["Ga", 0.6692, 0.6658, 0.4593], ["Ga", 0.838, 0.0035, 0.4603], ["Ga", 0.6664, 0.169, 0.4607], ["Ga", 0.8329, 0.4999, 0.4628], ["Ga", 0.0009, 0.8341, 0.4633], ["Ga", 0.9997, 0.3322, 0.4625], ["N", 0.0, 0.5, 0.4501], ["N", 0.1667, 0.8333, 0.4501], ["N", 0.0, 0.0, 0.4501], ["N", 0.1667, 0.3333, 0.4501], ["N", 0.3333, 0.6667, 0.4501], ["N", 0.3333, 0.1667, 0.4501], ["N", 0.5, 0.5, 0.4501], ["N", 0.6667, 0.8333, 0.4501], ["N", 0.5, 0.0, 0.4501], ["N", 0.6667, 0.3333, 0.4501], ["N", 0.8333, 0.6667, 0.4501], ["N", 0.8333, 0.1667, 0.4501], ["Ga", 0.0, 0.5, 0.4146], ["Ga", 0.1667, 0.8333, 0.4146], ["Ga", 0.0, 0.0, 0.4146], ["Ga", 0.1667, 0.3333, 0.4146], ["Ga", 0.3333, 0.6667, 0.4146], ["Ga", 0.3333, 0.1667, 0.4146], ["Ga", 0.5, 0.5, 0.4146], ["Ga", 0.6667, 0.8333, 0.4146], ["Ga", 0.5, 0.0, 0.4146], ["Ga", 0.6667, 0.3333, 0.4146], ["Ga", 0.8333, 0.6667, 0.4146], ["Ga", 0.8333, 0.1667, 0.4146], ["N", 0.1667, 0.6667, 0.403], ["N", 0.3333, 1.0, 0.403], ["N", 0.1667, 0.1667, 0.403], ["N", 0.3333, 0.5, 0.403], ["N", 0.5, 0.8333, 0.403], ["N", 0.5, 0.3333, 0.403], ["N", 0.6667, 0.6667, 0.403], ["N", 0.8333, 1.0, 0.403], ["N", 0.6667, 0.1667, 0.403], ["N", 0.8333, 0.5, 0.403], ["N", 0.0, 0.8333, 0.403], ["N", 1.0, 0.3333, 0.403], ["Ga", 0.1667, 0.6667, 0.3675], ["Ga", 0.3333, 1.0, 0.3675], ["Ga", 0.1667, 0.1667, 0.3675], ["Ga", 0.3333, 0.5, 0.3675], ["Ga", 0.5, 0.8333, 0.3675], ["Ga", 0.5, 0.3333, 0.3675], ["Ga", 0.6667, 0.6667, 0.3675], ["Ga", 0.8333, 1.0, 0.3675], ["Ga", 0.6667, 0.1667, 0.3675], ["Ga", 0.8333, 0.5, 0.3675], ["Ga", 0.0, 0.8333, 0.3675], ["Ga", 1.0, 0.3333, 0.3675], ["N", 0.0, 0.5, 0.3559], ["N", 0.1667, 0.8333, 0.3559], ["N", 0.0, 0.0, 0.3559], ["N", 0.1667, 0.3333, 0.3559], ["N", 0.3333, 0.6667, 0.3559], ["N", 0.3333, 0.1667, 0.3559], ["N", 0.5, 0.5, 0.3559], ["N", 0.6667, 0.8333, 0.3559], ["N", 0.5, 0.0, 0.3559], ["N", 0.6667, 0.3333, 0.3559], ["N", 0.8333, 0.6667, 0.3559], ["N", 0.8333, 0.1667, 0.3559], ["Ga", 0.0, 0.5, 0.3204], ["Ga", 0.1667, 0.8333, 0.3204], ["Ga", 0.0, 0.0, 0.3204], ["Ga", 0.1667, 0.3333, 0.3204], ["Ga", 0.3333, 0.6667, 0.3204], ["Ga", 0.3333, 0.1667, 0.3204], ["Ga", 0.5, 0.5, 0.3204], ["Ga", 0.6667, 0.8333, 0.3204], ["Ga", 0.5, 0.0, 0.3204], ["Ga", 0.6667, 0.3333, 0.3204], ["Ga", 0.8333, 0.6667, 0.3204], ["Ga", 0.8333, 0.1667, 0.3204], ["N", 0.1667, 0.6667, 0.3088], ["N", 0.3333, 1.0, 0.3088], ["N", 0.1667, 0.1667, 0.3088], ["N", 0.3333, 0.5, 0.3088], ["N", 0.5, 0.8333, 0.3088], ["N", 0.5, 0.3333, 0.3088], ["N", 0.6667, 0.6667, 0.3088], ["N", 0.8333, 1.0, 0.3088], ["N", 0.6667, 0.1667, 0.3088], ["N", 0.8333, 0.5, 0.3088], ["N", 0.0, 0.8333, 0.3088], ["N", 1.0, 0.3333, 0.3088], ["H", 0.3333, 1.0, 0.2903], ["H", 0.1667, 0.1667, 0.2903], ["H", 0.3333, 0.5, 0.2903], ["H", 0.5, 0.8333, 0.2903], ["H", 0.6667, 0.6667, 0.2903], ["H", 0.6667, 0.1667, 0.2903], ["H", 0.8333, 0.5, 0.2903], ["H", 0.0, 0.8333, 0.2903], ["H", 1.0, 0.3333, 0.2903], ["Ga", 0.98, 0.4881, 0.0017], ["Ga", 0.1561, 0.8197, 0.9977], ["Ga", 0.005, 0.0033, 0.9968], ["Ga", 0.1642, 0.3339, 0.9978], ["Ga", 0.3361, 0.6629, 0.9972], ["Ga", 0.3396, 0.1719, 0.9976], ["Ga", 0.5127, 0.5017, 0.9985], ["Ga", 0.6674, 0.8435, 0.9991], ["Ga", 0.4925, 0.9996, 0.9987], ["Ga", 0.6866, 0.3432, 0.0029], ["Ga", 0.8342, 0.6759, 0.0088], ["Ga", 0.8326, 0.1661, 0.0074], ["N", 0.161, 0.6541, 0.0099], ["N", 0.3235, 0.9949, 0.01], ["N", 0.1699, 0.1699, 0.0098], ["N", 0.3389, 0.4973, 0.0096], ["N", 0.4965, 0.8345, 0.0108], ["N", 0.5105, 0.3338, 0.0111], ["N", 0.6663, 0.6759, 0.0121], ["N", 0.8392, 0.0023, 0.0117], ["N", 0.6639, 0.1645, 0.0124], ["N", 0.8353, 0.5118, 0.0156], ["N", 0.0036, 0.8402, 0.012], ["N", 0.9997, 0.3337, 0.0126], ["Ga", 0.1674, 0.666, 0.0462], ["Ga", 0.3317, 0.9997, 0.046], ["Ga", 0.1675, 0.1674, 0.0458], ["Ga", 0.3339, 0.4999, 0.0458], ["Ga", 0.4987, 0.8332, 0.0464], ["Ga", 0.4998, 0.3329, 0.0468], ["Ga", 0.6633, 0.6671, 0.048], ["Ga", 0.8345, 0.9977, 0.0476], ["Ga", 0.6637, 0.1651, 0.0483], ["Ga", 0.8338, 0.5, 0.0501], ["Ga", 0.0044, 0.8377, 0.0478], ["Ga", 0.0029, 0.3351, 0.0483], ["N", 0.0, 0.5, 0.0587], ["N", 0.1667, 0.8333, 0.0587], ["N", 0.0, 0.0, 0.0587], ["N", 0.1667, 0.3333, 0.0587], ["N", 0.3333, 0.6667, 0.0587], ["N", 0.3333, 0.1667, 0.0587], ["N", 0.5, 0.5, 0.0587], ["N", 0.6667, 0.8333, 0.0587], ["N", 0.5, 0.0, 0.0587], ["N", 0.6667, 0.3333, 0.0587], ["N", 0.8333, 0.6667, 0.0587], ["N", 0.8333, 0.1667, 0.0587], ["Ga", 0.0, 0.5, 0.0942], ["Ga", 0.1667, 0.8333, 0.0942], ["Ga", 0.0, 0.0, 0.0942], ["Ga", 0.1667, 0.3333, 0.0942], ["Ga", 0.3333, 0.6667, 0.0942], ["Ga", 0.3333, 0.1667, 0.0942], ["Ga", 0.5, 0.5, 0.0942], ["Ga", 0.6667, 0.8333, 0.0942], ["Ga", 0.5, 0.0, 0.0942], ["Ga", 0.6667, 0.3333, 0.0942], ["Ga", 0.8333, 0.6667, 0.0942], ["Ga", 0.8333, 0.1667, 0.0942], ["N", 0.1667, 0.6667, 0.1058], ["N", 0.3333, 1.0, 0.1058], ["N", 0.1667, 0.1667, 0.1058], ["N", 0.3333, 0.5, 0.1058], ["N", 0.5, 0.8333, 0.1058], ["N", 0.5, 0.3333, 0.1058], ["N", 0.6667, 0.6667, 0.1058], ["N", 0.8333, 1.0, 0.1058], ["N", 0.6667, 0.1667, 0.1058], ["N", 0.8333, 0.5, 0.1058], ["N", 0.0, 0.8333, 0.1058], ["N", 1.0, 0.3333, 0.1058], ["Ga", 0.1667, 0.6667, 0.1413], ["Ga", 0.3333, 1.0, 0.1413], ["Ga", 0.1667, 0.1667, 0.1413], ["Ga", 0.3333, 0.5, 0.1413], ["Ga", 0.5, 0.8333, 0.1413], ["Ga", 0.5, 0.3333, 0.1413], ["Ga", 0.6667, 0.6667, 0.1413], ["Ga", 0.8333, 1.0, 0.1413], ["Ga", 0.6667, 0.1667, 0.1413], ["Ga", 0.8333, 0.5, 0.1413], ["Ga", 0.0, 0.8333, 0.1413], ["Ga", 1.0, 0.3333, 0.1413], ["N", 0.0, 0.5, 0.1529], ["N", 0.1667, 0.8333, 0.1529], ["N", 0.0, 0.0, 0.1529], ["N", 0.1667, 0.3333, 0.1529], ["N", 0.3333, 0.6667, 0.1529], ["N", 0.3333, 0.1667, 0.1529], ["N", 0.5, 0.5, 0.1529], ["N", 0.6667, 0.8333, 0.1529], ["N", 0.5, 0.0, 0.1529], ["N", 0.6667, 0.3333, 0.1529], ["N", 0.8333, 0.6667, 0.1529], ["N", 0.8333, 0.1667, 0.1529], ["Ga", 0.0, 0.5, 0.1884], ["Ga", 0.1667, 0.8333, 0.1884], ["Ga", 0.0, 0.0, 0.1884], ["Ga", 0.1667, 0.3333, 0.1884], ["Ga", 0.3333, 0.6667, 0.1884], ["Ga", 0.3333, 0.1667, 0.1884], ["Ga", 0.5, 0.5, 0.1884], ["Ga", 0.6667, 0.8333, 0.1884], ["Ga", 0.5, 0.0, 0.1884], ["Ga", 0.6667, 0.3333, 0.1884], ["Ga", 0.8333, 0.6667, 0.1884], ["Ga", 0.8333, 0.1667, 0.1884], ["N", 0.1667, 0.6667, 0.2], ["N", 0.3333, 1.0, 0.2], ["N", 0.1667, 0.1667, 0.2], ["N", 0.3333, 0.5, 0.2], ["N", 0.5, 0.8333, 0.2], ["N", 0.5, 0.3333, 0.2], ["N", 0.6667, 0.6667, 0.2], ["N", 0.8333, 1.0, 0.2], ["N", 0.6667, 0.1667, 0.2], ["N", 0.8333, 0.5, 0.2], ["N", 0.0, 0.8333, 0.2], ["N", 1.0, 0.3333, 0.2], ["H", 0.3333, 1.0, 0.2185], ["H", 0.1667, 0.1667, 0.2185], ["H", 0.3333, 0.5, 0.2185], ["H", 0.5, 0.8333, 0.2185], ["H", 0.6667, 0.6667, 0.2185], ["H", 0.6667, 0.1667, 0.2185], ["H", 0.8333, 0.5, 0.2185], ["H", 0.0, 0.8333, 0.2185], ["H", 1.0, 0.3333, 0.2185], ["O", 0.1335, 0.3667, 0.7052], ["Ba", 0.938, 0.2246, 0.5625], ["O", 0.3472, 0.4865, 0.8664], ["Ba", 0.2091, 0.9872, 0.9412], ["O", 0.3307, 0.1521, 0.5441], ["O", 0.9923, 0.856, 0.823], ["O", 0.1662, 0.0789, 0.7597], ["Ba", 0.5702, 0.902, 0.6393], ["O", 0.6504, 0.3335, 0.5449], ["La", 0.6169, 0.2659, 0.9483], ["O", 0.9625, 0.0231, 0.5439], ["O", 0.339, 0.2739, 0.8015], ["O", 0.171, 0.7905, 0.5438], ["O", 0.6745, 0.0482, 0.5332], ["Ba", 0.6889, 0.8432, 0.5571], ["O", 0.1124, 0.4567, 0.9059], ["O", 0.9814, 0.4251, 0.8304], ["O", 0.2201, 0.1587, 0.9059], ["Ba", 0.257, 0.6793, 0.8758], ["La", 0.8148, 0.3466, 0.6446], ["O", 0.4981, 0.0295, 0.9661], ["O", 0.1432, 0.4959, 0.7734], ["O", 0.6124, 0.3836, 0.9148], ["Ba", 0.5099, 0.4287, 0.6927], ["O", 0.7294, 0.3481, 0.6068], ["O", 0.4362, 0.9709, 0.7828], ["Ba", 0.1088, 0.9513, 0.8637], ["O", 0.4289, 0.6842, 0.5389], ["La", 0.9046, 0.3821, 0.7862], ["Ba", 0.4606, 0.1277, 0.8895], ["O", 0.6896, 0.876, 0.9666], ["O", 0.126, 0.3375, 0.9654], ["La", 0.7234, 0.023, 0.7775], ["O", 0.1013, 0.7666, 0.9663], ["O", 0.3137, 0.3223, 0.6638], ["O", 0.8008, 0.5093, 0.7969], ["La", 0.0869, 0.1827, 0.677], ["Ba", 0.9737, 0.876, 0.7423], ["Ba", 0.1493, 0.7485, 0.6238], ["O", 0.0376, 0.3472, 0.6535], ["O", 0.1446, 0.5574, 0.5958], ["La", 0.8666, 0.1794, 0.8371], ["La", 0.0936, 0.0764, 0.8016], ["Ba", 0.4232, 0.1815, 0.7638], ["O", 0.6854, 0.9357, 0.8346], ["O", 0.0927, 0.1829, 0.843], ["O", 0.965, 0.1947, 0.7966], ["O", 0.324, 0.6753, 0.6511], ["Ba", 0.1024, 0.5535, 0.9463], ["Ba", 0.4381, 0.3961, 0.5589], ["O", 0.3476, 0.0129, 0.8502], ["Ba", 0.3764, 0.1786, 0.6347], ["Ba", 0.774, 0.728, 0.947], ["O", 0.6377, 0.773, 0.9147], ["Ba", 0.5872, 0.5604, 0.8834], ["O", 0.5744, 0.5155, 0.9673], ["La", 0.9397, 0.6224, 0.8332], ["O", 0.3685, 0.2047, 0.9646], ["O", 0.669, 0.4296, 0.6608], ["Ba", 0.7164, 0.7397, 0.8086], ["O", 0.6756, 0.134, 0.6615], ["O", 0.3378, 0.9841, 0.603], ["Ba", 0.921, 0.1416, 0.9403], ["O", 0.9076, 0.1713, 0.8838], ["La", 0.3347, 0.7302, 0.7783], ["O", 0.5338, 0.2702, 0.7205], ["La", 0.1566, 0.545, 0.6795], ["O", 0.7148, 0.543, 0.848], ["O", 0.9856, 0.4629, 0.5426], ["O", 0.7316, 0.0122, 0.5915], ["La", 0.485, 0.9668, 0.8254], ["O", 0.6909, 0.1461, 0.9249], ["Ba", 0.6664, 0.5537, 0.6234], ["O", 0.0967, 0.0205, 0.6474], ["O", 0.0338, 0.684, 0.8716], ["O", 0.8191, 0.2082, 0.7499], ["O", 0.5532, 0.7748, 0.7783], ["O", 0.9768, 0.9809, 0.7022], ["Ba", 0.5711, 0.1304, 0.5782], ["O", 0.8679, 0.9259, 0.7769], ["Ba", 0.8524, 0.5387, 0.5709], ["Ba", 0.2598, 0.4553, 0.6252], ["La", 0.5112, 0.8644, 0.9403], ["O", 0.9978, 0.9878, 0.9638], ["O", 0.7012, 0.1811, 0.8053], ["La", 0.21, 0.6065, 0.558], ["O", 0.7276, 0.796, 0.6433], ["Ba", 0.9191, 0.793, 0.6705], ["O", 0.6639, 0.1861, 0.8602], ["O", 0.4221, 0.3831, 0.6033], ["O", 0.928, 0.7445, 0.6036], ["O", 0.3466, 0.6648, 0.9637], ["O", 0.3868, 0.8827, 0.9078], ["Ba", 0.7058, 0.2161, 0.7083], ["O", 0.192, 0.3719, 0.5442], ["O", 0.8286, 0.3848, 0.9758], ["O", 0.0029, 0.6026, 0.6655], ["Ba", 0.8481, 0.3798, 0.8884], ["Ba", 0.0897, 0.276, 0.7476], ["Ba", 0.674, 0.9667, 0.8832], ["O", 0.3294, 0.7264, 0.82], ["Ba", 0.3569, 0.404, 0.9417], ["O", 0.7767, 0.6723, 0.5426], ["Ba", 0.9102, 0.9539, 0.6149], ["Ba", 0.2455, 0.4364, 0.8204], ["La", 0.1523, 0.2909, 0.8826], ["Ba", 0.1512, 0.9598, 0.5695], ["Ba", 0.58, 0.3214, 0.8242]]}, "structure_after_r2scan": {"lattice_angstrom": [[9.567, 5.524, 0.0], [-9.567, 5.524, 0.0], [0.0, 0.0, 55.144]], "sites_fractional": [["Ga", 0.9944, 0.4901, 0.5099], ["Ga", 0.1709, 0.8235, 0.5116], ["Ga", 0.9986, 0.0016, 0.512], ["Ga", 0.1666, 0.331, 0.5115], ["Ga", 0.3498, 0.6685, 0.5085], ["Ga", 0.331, 0.1579, 0.5118], ["Ga", 0.4997, 0.4996, 0.501], ["Ga", 0.6648, 0.835, 0.5013], ["Ga", 0.5212, 0.0076, 0.5089], ["Ga", 0.6676, 0.3358, 0.5123], ["Ga", 0.8299, 0.6668, 0.5118], ["Ga", 0.8113, 0.1491, 0.507], ["N", 0.1708, 0.657, 0.4984], ["N", 0.3403, 0.9948, 0.4995], ["N", 0.1673, 0.1647, 0.4987], ["N", 0.3303, 0.4953, 0.496], ["N", 0.5007, 0.8372, 0.4948], ["N", 0.4984, 0.3304, 0.4981], ["N", 0.6669, 0.6679, 0.4956], ["N", 0.8356, 0.997, 0.4956], ["N", 0.6659, 0.1783, 0.4951], ["N", 0.833, 0.5025, 0.4985], ["N", 0.0033, 0.8333, 0.4999], ["N", 0.9918, 0.3192, 0.4987], ["Ga", 0.1664, 0.6654, 0.4628], ["Ga", 0.3339, 0.9988, 0.4632], ["Ga", 0.1668, 0.1666, 0.4632], ["Ga", 0.33, 0.4988, 0.4609], ["Ga", 0.4978, 0.8341, 0.4601], ["Ga", 0.4999, 0.3289, 0.462], ["Ga", 0.6692, 0.667, 0.46], ["Ga", 0.8369, 0.0021, 0.4606], ["Ga", 0.6663, 0.1687, 0.4609], ["Ga", 0.8329, 0.4999, 0.463], ["Ga", 0.0009, 0.8338, 0.4636], ["Ga", 0.9994, 0.3317, 0.4628], ["N", 0.0, 0.5, 0.4501], ["N", 0.1667, 0.8333, 0.4501], ["N", 0.0, 0.0, 0.4501], ["N", 0.1667, 0.3333, 0.4501], ["N", 0.3333, 0.6667, 0.4501], ["N", 0.3333, 0.1667, 0.4501], ["N", 0.5, 0.5, 0.4501], ["N", 0.6667, 0.8333, 0.4501], ["N", 0.5, 0.0, 0.4501], ["N", 0.6667, 0.3333, 0.4501], ["N", 0.8333, 0.6667, 0.4501], ["N", 0.8333, 0.1667, 0.4501], ["Ga", 0.0, 0.5, 0.4146], ["Ga", 0.1667, 0.8333, 0.4146], ["Ga", 0.0, 0.0, 0.4146], ["Ga", 0.1667, 0.3333, 0.4146], ["Ga", 0.3333, 0.6667, 0.4146], ["Ga", 0.3333, 0.1667, 0.4146], ["Ga", 0.5, 0.5, 0.4146], ["Ga", 0.6667, 0.8333, 0.4146], ["Ga", 0.5, 0.0, 0.4146], ["Ga", 0.6667, 0.3333, 0.4146], ["Ga", 0.8333, 0.6667, 0.4146], ["Ga", 0.8333, 0.1667, 0.4146], ["N", 0.1667, 0.6667, 0.403], ["N", 0.3333, 1.0, 0.403], ["N", 0.1667, 0.1667, 0.403], ["N", 0.3333, 0.5, 0.403], ["N", 0.5, 0.8333, 0.403], ["N", 0.5, 0.3333, 0.403], ["N", 0.6667, 0.6667, 0.403], ["N", 0.8333, 1.0, 0.403], ["N", 0.6667, 0.1667, 0.403], ["N", 0.8333, 0.5, 0.403], ["N", 0.0, 0.8333, 0.403], ["N", 1.0, 0.3333, 0.403], ["Ga", 0.1667, 0.6667, 0.3675], ["Ga", 0.3333, 1.0, 0.3675], ["Ga", 0.1667, 0.1667, 0.3675], ["Ga", 0.3333, 0.5, 0.3675], ["Ga", 0.5, 0.8333, 0.3675], ["Ga", 0.5, 0.3333, 0.3675], ["Ga", 0.6667, 0.6667, 0.3675], ["Ga", 0.8333, 1.0, 0.3675], ["Ga", 0.6667, 0.1667, 0.3675], ["Ga", 0.8333, 0.5, 0.3675], ["Ga", 0.0, 0.8333, 0.3675], ["Ga", 1.0, 0.3333, 0.3675], ["N", 0.0, 0.5, 0.3559], ["N", 0.1667, 0.8333, 0.3559], ["N", 0.0, 0.0, 0.3559], ["N", 0.1667, 0.3333, 0.3559], ["N", 0.3333, 0.6667, 0.3559], ["N", 0.3333, 0.1667, 0.3559], ["N", 0.5, 0.5, 0.3559], ["N", 0.6667, 0.8333, 0.3559], ["N", 0.5, 0.0, 0.3559], ["N", 0.6667, 0.3333, 0.3559], ["N", 0.8333, 0.6667, 0.3559], ["N", 0.8333, 0.1667, 0.3559], ["Ga", 0.0, 0.5, 0.3204], ["Ga", 0.1667, 0.8333, 0.3204], ["Ga", 0.0, 0.0, 0.3204], ["Ga", 0.1667, 0.3333, 0.3204], ["Ga", 0.3333, 0.6667, 0.3204], ["Ga", 0.3333, 0.1667, 0.3204], ["Ga", 0.5, 0.5, 0.3204], ["Ga", 0.6667, 0.8333, 0.3204], ["Ga", 0.5, 0.0, 0.3204], ["Ga", 0.6667, 0.3333, 0.3204], ["Ga", 0.8333, 0.6667, 0.3204], ["Ga", 0.8333, 0.1667, 0.3204], ["N", 0.1667, 0.6667, 0.3088], ["N", 0.3333, 1.0, 0.3088], ["N", 0.1667, 0.1667, 0.3088], ["N", 0.3333, 0.5, 0.3088], ["N", 0.5, 0.8333, 0.3088], ["N", 0.5, 0.3333, 0.3088], ["N", 0.6667, 0.6667, 0.3088], ["N", 0.8333, 1.0, 0.3088], ["N", 0.6667, 0.1667, 0.3088], ["N", 0.8333, 0.5, 0.3088], ["N", 0.0, 0.8333, 0.3088], ["N", 1.0, 0.3333, 0.3088], ["H", 0.3333, 1.0, 0.2903], ["H", 0.1667, 0.1667, 0.2903], ["H", 0.3333, 0.5, 0.2903], ["H", 0.5, 0.8333, 0.2903], ["H", 0.6667, 0.6667, 0.2903], ["H", 0.6667, 0.1667, 0.2903], ["H", 0.8333, 0.5, 0.2903], ["H", 0.0, 0.8333, 0.2903], ["H", 1.0, 0.3333, 0.2903], ["Ga", 0.9804, 0.4876, 0.001], ["Ga", 0.1549, 0.8208, 0.9979], ["Ga", 0.0026, 0.0036, 0.9965], ["Ga", 0.1644, 0.335, 0.9973], ["Ga", 0.3365, 0.6643, 0.9972], ["Ga", 0.3384, 0.1709, 0.9972], ["Ga", 0.5131, 0.502, 0.998], ["Ga", 0.666, 0.8444, 0.9983], ["Ga", 0.4933, 0.0006, 0.9991], ["Ga", 0.6847, 0.3413, 0.0022], ["Ga", 0.8348, 0.6758, 0.0069], ["Ga", 0.8316, 0.1686, 0.006], ["N", 0.1608, 0.6549, 0.0099], ["N", 0.3231, 0.995, 0.0102], ["N", 0.1694, 0.1702, 0.0097], ["N", 0.3395, 0.498, 0.0096], ["N", 0.4966, 0.8351, 0.0111], ["N", 0.5095, 0.3333, 0.011], ["N", 0.6673, 0.6767, 0.0116], ["N", 0.8372, 0.0038, 0.0115], ["N", 0.6634, 0.165, 0.0129], ["N", 0.8348, 0.5113, 0.0148], ["N", 0.0021, 0.8408, 0.0121], ["N", 0.9998, 0.3342, 0.0126], ["Ga", 0.1671, 0.6657, 0.0459], ["Ga", 0.3314, 0.9997, 0.0458], ["Ga", 0.1673, 0.1673, 0.0454], ["Ga", 0.334, 0.4998, 0.0455], ["Ga", 0.4989, 0.8333, 0.0462], ["Ga", 0.4999, 0.3328, 0.0464], ["Ga", 0.664, 0.6676, 0.0473], ["Ga", 0.8344, 0.9985, 0.047], ["Ga", 0.6641, 0.1652, 0.0481], ["Ga", 0.8338, 0.5006, 0.0493], ["Ga", 0.0032, 0.8371, 0.0474], ["Ga", 0.0025, 0.3347, 0.0478], ["N", 0.0, 0.5, 0.0587], ["N", 0.1667, 0.8333, 0.0587], ["N", 0.0, 0.0, 0.0587], ["N", 0.1667, 0.3333, 0.0587], ["N", 0.3333, 0.6667, 0.0587], ["N", 0.3333, 0.1667, 0.0587], ["N", 0.5, 0.5, 0.0587], ["N", 0.6667, 0.8333, 0.0587], ["N", 0.5, 0.0, 0.0587], ["N", 0.6667, 0.3333, 0.0587], ["N", 0.8333, 0.6667, 0.0587], ["N", 0.8333, 0.1667, 0.0587], ["Ga", 0.0, 0.5, 0.0942], ["Ga", 0.1667, 0.8333, 0.0942], ["Ga", 0.0, 0.0, 0.0942], ["Ga", 0.1667, 0.3333, 0.0942], ["Ga", 0.3333, 0.6667, 0.0942], ["Ga", 0.3333, 0.1667, 0.0942], ["Ga", 0.5, 0.5, 0.0942], ["Ga", 0.6667, 0.8333, 0.0942], ["Ga", 0.5, 0.0, 0.0942], ["Ga", 0.6667, 0.3333, 0.0942], ["Ga", 0.8333, 0.6667, 0.0942], ["Ga", 0.8333, 0.1667, 0.0942], ["N", 0.1667, 0.6667, 0.1058], ["N", 0.3333, 1.0, 0.1058], ["N", 0.1667, 0.1667, 0.1058], ["N", 0.3333, 0.5, 0.1058], ["N", 0.5, 0.8333, 0.1058], ["N", 0.5, 0.3333, 0.1058], ["N", 0.6667, 0.6667, 0.1058], ["N", 0.8333, 1.0, 0.1058], ["N", 0.6667, 0.1667, 0.1058], ["N", 0.8333, 0.5, 0.1058], ["N", 0.0, 0.8333, 0.1058], ["N", 1.0, 0.3333, 0.1058], ["Ga", 0.1667, 0.6667, 0.1413], ["Ga", 0.3333, 1.0, 0.1413], ["Ga", 0.1667, 0.1667, 0.1413], ["Ga", 0.3333, 0.5, 0.1413], ["Ga", 0.5, 0.8333, 0.1413], ["Ga", 0.5, 0.3333, 0.1413], ["Ga", 0.6667, 0.6667, 0.1413], ["Ga", 0.8333, 1.0, 0.1413], ["Ga", 0.6667, 0.1667, 0.1413], ["Ga", 0.8333, 0.5, 0.1413], ["Ga", 0.0, 0.8333, 0.1413], ["Ga", 1.0, 0.3333, 0.1413], ["N", 0.0, 0.5, 0.1529], ["N", 0.1667, 0.8333, 0.1529], ["N", 0.0, 0.0, 0.1529], ["N", 0.1667, 0.3333, 0.1529], ["N", 0.3333, 0.6667, 0.1529], ["N", 0.3333, 0.1667, 0.1529], ["N", 0.5, 0.5, 0.1529], ["N", 0.6667, 0.8333, 0.1529], ["N", 0.5, 0.0, 0.1529], ["N", 0.6667, 0.3333, 0.1529], ["N", 0.8333, 0.6667, 0.1529], ["N", 0.8333, 0.1667, 0.1529], ["Ga", 0.0, 0.5, 0.1884], ["Ga", 0.1667, 0.8333, 0.1884], ["Ga", 0.0, 0.0, 0.1884], ["Ga", 0.1667, 0.3333, 0.1884], ["Ga", 0.3333, 0.6667, 0.1884], ["Ga", 0.3333, 0.1667, 0.1884], ["Ga", 0.5, 0.5, 0.1884], ["Ga", 0.6667, 0.8333, 0.1884], ["Ga", 0.5, 0.0, 0.1884], ["Ga", 0.6667, 0.3333, 0.1884], ["Ga", 0.8333, 0.6667, 0.1884], ["Ga", 0.8333, 0.1667, 0.1884], ["N", 0.1667, 0.6667, 0.2], ["N", 0.3333, 1.0, 0.2], ["N", 0.1667, 0.1667, 0.2], ["N", 0.3333, 0.5, 0.2], ["N", 0.5, 0.8333, 0.2], ["N", 0.5, 0.3333, 0.2], ["N", 0.6667, 0.6667, 0.2], ["N", 0.8333, 1.0, 0.2], ["N", 0.6667, 0.1667, 0.2], ["N", 0.8333, 0.5, 0.2], ["N", 0.0, 0.8333, 0.2], ["N", 1.0, 0.3333, 0.2], ["H", 0.3333, 1.0, 0.2185], ["H", 0.1667, 0.1667, 0.2185], ["H", 0.3333, 0.5, 0.2185], ["H", 0.5, 0.8333, 0.2185], ["H", 0.6667, 0.6667, 0.2185], ["H", 0.6667, 0.1667, 0.2185], ["H", 0.8333, 0.5, 0.2185], ["H", 0.0, 0.8333, 0.2185], ["H", 1.0, 0.3333, 0.2185], ["O", 0.1788, 0.3666, 0.7036], ["Ba", 0.9361, 0.2192, 0.5634], ["O", 0.3216, 0.5078, 0.867], ["Ba", 0.1949, 0.9818, 0.94], ["O", 0.3263, 0.1507, 0.5445], ["O", 0.9807, 0.8853, 0.8243], ["O", 0.1408, 0.0925, 0.7616], ["Ba", 0.5492, 0.8766, 0.6432], ["O", 0.6508, 0.321, 0.5449], ["La", 0.61, 0.2671, 0.9471], ["O", 0.9598, 0.0159, 0.5439], ["O", 0.3255, 0.2841, 0.8034], ["O", 0.1749, 0.7901, 0.5441], ["O", 0.6736, 0.0355, 0.5326], ["Ba", 0.6945, 0.8338, 0.56], ["O", 0.0693, 0.4522, 0.905], ["O", 0.9659, 0.4573, 0.8406], ["O", 0.2524, 0.2023, 0.9043], ["Ba", 0.222, 0.6973, 0.876], ["La", 0.7922, 0.3314, 0.6458], ["O", 0.5027, 0.0356, 0.967], ["O", 0.1208, 0.5327, 0.764], ["O", 0.616, 0.3946, 0.9145], ["Ba", 0.4544, 0.4331, 0.6928], ["O", 0.707, 0.3404, 0.6082], ["O", 0.4296, 0.9831, 0.7808], ["Ba", 0.0818, 0.9662, 0.8665], ["O", 0.4281, 0.6836, 0.5391], ["La", 0.8909, 0.4121, 0.7786], ["Ba", 0.4504, 0.1279, 0.8902], ["O", 0.6815, 0.8781, 0.9661], ["O", 0.1279, 0.343, 0.9652], ["La", 0.6893, 0.0444, 0.7736], ["O", 0.0913, 0.7666, 0.9671], ["O", 0.2971, 0.2984, 0.6587], ["O", 0.8046, 0.5448, 0.795], ["La", 0.0811, 0.1596, 0.6781], ["Ba", 0.9427, 0.8842, 0.7474], ["Ba", 0.1302, 0.7399, 0.6258], ["O", 0.0078, 0.3128, 0.6576], ["O", 0.1199, 0.5436, 0.5959], ["La", 0.8457, 0.2154, 0.8326], ["La", 0.0743, 0.1053, 0.8034], ["Ba", 0.393, 0.1875, 0.7635], ["O", 0.6663, 0.9613, 0.8307], ["O", 0.0612, 0.203, 0.844], ["O", 0.9807, 0.2676, 0.7958], ["O", 0.3019, 0.6509, 0.6527], ["Ba", 0.1084, 0.5667, 0.9454], ["Ba", 0.4462, 0.4043, 0.558], ["O", 0.314, 0.9613, 0.8559], ["Ba", 0.3937, 0.1525, 0.642], ["Ba", 0.7603, 0.7324, 0.9441], ["O", 0.6127, 0.7706, 0.9129], ["Ba", 0.5576, 0.5608, 0.8825], ["O", 0.5771, 0.513, 0.9671], ["La", 0.9192, 0.6494, 0.8328], ["O", 0.3634, 0.2005, 0.9643], ["O", 0.6412, 0.4011, 0.6642], ["Ba", 0.6941, 0.7704, 0.8085], ["O", 0.6156, 0.1137, 0.6599], ["O", 0.3329, 0.9793, 0.6045], ["Ba", 0.9008, 0.1423, 0.941], ["O", 0.9123, 0.1188, 0.8957], ["La", 0.3272, 0.7432, 0.775], ["O", 0.4832, 0.2765, 0.72], ["La", 0.1322, 0.5167, 0.68], ["O", 0.6886, 0.5772, 0.8442], ["O", 0.9854, 0.4646, 0.5427], ["O", 0.7459, 0.0181, 0.5915], ["La", 0.4626, 0.9755, 0.8254], ["O", 0.65, 0.1243, 0.9219], ["Ba", 0.6538, 0.5459, 0.626], ["O", 0.0818, 0.9761, 0.6529], ["O", 0.9854, 0.7014, 0.8742], ["O", 0.7978, 0.2362, 0.7458], ["O", 0.5481, 0.7965, 0.7707], ["O", 0.9606, 0.9723, 0.705], ["Ba", 0.5663, 0.1207, 0.5797], ["O", 0.8543, 0.9744, 0.7795], ["Ba", 0.8462, 0.5296, 0.5725], ["Ba", 0.2409, 0.4351, 0.6249], ["La", 0.499, 0.8696, 0.939], ["O", 0.9887, 0.9869, 0.9638], ["O", 0.694, 0.2175, 0.8012], ["La", 0.2071, 0.6006, 0.5592], ["O", 0.7202, 0.7869, 0.6469], ["Ba", 0.8986, 0.7699, 0.6763], ["O", 0.6489, 0.1974, 0.8585], ["O", 0.4363, 0.4425, 0.6003], ["O", 0.9188, 0.746, 0.6023], ["O", 0.3483, 0.6705, 0.9642], ["O", 0.3232, 0.8624, 0.9145], ["Ba", 0.6597, 0.2395, 0.7048], ["O", 0.1907, 0.3714, 0.544], ["O", 0.8237, 0.3718, 0.9756], ["O", 0.9733, 0.5705, 0.6639], ["Ba", 0.8397, 0.4199, 0.8857], ["Ba", 0.0741, 0.2849, 0.7465], ["Ba", 0.6824, 0.9799, 0.8815], ["O", 0.3306, 0.7375, 0.8158], ["Ba", 0.3535, 0.3981, 0.9407], ["O", 0.7675, 0.6575, 0.5424], ["Ba", 0.9066, 0.9466, 0.6195], ["Ba", 0.23, 0.4603, 0.8225], ["La", 0.1326, 0.3016, 0.8836], ["Ba", 0.1482, 0.9561, 0.5705], ["Ba", 0.5762, 0.3532, 0.8204]]}, "definitions": "The barrier for holes is the channel's valence edge less the insulator's, and that for electrons is the insulator's conduction edge less the channel's. By our own rule, the glass's valence edge passes over one filled level for every 20 anions, which in oxides usually puts it 0.2 to 0.7 eV under the highest, and with nitrogen can put it further. Its conduction edge passes over up to as many empty levels that are spread over fewer than ten atoms.", "run_times": ["r²SCAN and HSE06 on the channel's crystal (4 atoms): 11 s on 16 vCPUs (Intel Xeon).", "melt, quench and vibrations of the glass with PET-MAD, 6 runs (86 atoms): 1,152 to 1,899 s each on 4 vCPUs (AMD EPYC).", "r²SCAN relaxation of the glass in the DFT code, 6 runs (86 atoms): 140 to 1,143 s each on 16 vCPUs (AMD EPYC, Intel Xeon).", "levels of the glass in the DFT code, once with HSE06 and twice with dielectric-dependent PBE0, 6 runs (86 atoms): 268 to 925 s each on 16 vCPUs (AMD EPYC, Intel Xeon).", "melt and quench of the insulator on the channel with PET-MAD, 10 runs (276 atoms): 622 to 3,044 s each on 16 vCPUs (AMD EPYC, Intel Xeon).", "r²SCAN relaxation of the stack in the DFT code, 10 runs (366 atoms): 561 to 1,652 s each on 16 vCPUs (AMD EPYC, Intel Xeon)."]}